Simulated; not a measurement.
{"formula": "Pd2VAl", "space_group": "P4/mmm", "property": "electric field gradients and quadrupole couplings", "method": {"name": "r²SCAN", "program": "our DFT code", "known_error": "In our tests on 74 crystals, none a known magnet or with a U, 83 quadrupole couplings lay typically 10% from the measured ones, but small ones can be far off, and in four salts with nearly degenerate d orbitals Fe's Mössbauer splittings were mostly 1.6 to 3 times too large."}, "notes": ["The gradients are for atoms at rest. Vzz is the tensor's principal value of largest size. A coupling is the size of eQVzz/h, for the isotope's tabulated quadrupole moment Q (Stone, IAEA, INDC(NDS)-0833, 2021).", "The gradient at Pd is what is left of large parts that cancel. In our repeats of gradients over 0.3 × 10²¹ V/m² that passed our other checks, our DFT code's and VASP's sizes differed by over a quarter at 3 of 36 sites of Pd and 12 of 55 of Pt.", "The gradients are those of the magnetic state, whose order, uneven filling of the orbitals or slight distortion can give a site a gradient or an asymmetry that the structure's symmetry forbids. Where it makes a site's atoms differ, the largest is given. An NQR line leaves out the hyperfine field of that order, which would split it.", "The remaining notes are on the crystal's structure and ground state.", "r²SCAN can give a metal moments that are too large, or that the real one lacks, and can choose the wrong order."], "caution": "Some of these results are doubtful; see the notes after them.", "values": {"sites": {"Pd": {"Vzz_1e21_V_per_m2": 1.52, "asymmetry": 0.0, "isotope": "105Pd", "quadrupole_coupling_size_MHz": 24.2, "highest_NQR_line_MHz": 7.27}, "V": {"Vzz_1e21_V_per_m2": -1.99, "asymmetry": 0.0, "isotope": "51V", "quadrupole_coupling_size_MHz": 2.5, "highest_NQR_line_MHz": 0.536}, "Al": {"Vzz_1e21_V_per_m2": -0.23, "asymmetry": 0.0, "Vzz_axis": "along c", "isotope": "27Al", "quadrupole_coupling_size_MHz": 0.826, "highest_NQR_line_MHz": 0.248}}}, "structure": {"cell": {"a": 2.831, "c": 7.206}, "sites": [["Pd", "2g", 0, 0, 0.273], ["V", "1c", 0.5, 0.5, 0], ["Al", "1d", 0.5, 0.5, 0.5]], "relaxed_in": "r²SCAN", "starting_structure": "a calculated one from the Alexandria database"}, "ground_state": {"method": "r²SCAN", "program": "our DFT code", "energy_above_hull_meV_per_atom": 43, "magnetic_order": "antiferromagnetic"}, "notes_on_the_results": {"notes": ["By Löwdin's projections, Al's p orbital along the axis of Vzz holds 0.87 electrons, and the two across it 0.75 each on average. These counts move charge from anions to cations, so they compare only between sites with like neighbours, and to about 0.03 electron. In our tests an imbalance of under 0.2 electron followed the gradient poorly.", "At Pd and V, a coarser mesh of k-points may change the gradient by up to a quarter, or by 0.04 × 10²¹ V/m² where it is small."]}, "run_times": {"this_property": ["Our DFT code, r²SCAN single point with electric field gradients, 2 runs (8 atoms, spin-polarised): 27 s (1,536 k-points) and 29 s (3,200 k-points) on 16 vCPUs (Intel Xeon).", "Our DFT code, r²SCAN single point (8 atoms, 2,048 k-points, spin-polarised): 28 s on 16 vCPUs (Intel Xeon).", "Together these used 22 vCPU-minutes."]}}